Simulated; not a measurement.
{"formula": "La2MgAl2", "space_group": "Cmmm", "property": "orbital make-up of the electronic states", "method": {"name": "r²SCAN, with Löwdin's projections of the states", "program": "our DFT code", "known_error": "In our tests on 61 crystals, our DFT code and VASP agreed within 0.05 eV on a centre and 1 point on a share nine times in ten, but another choice of orbitals often changes a share by 10 to 60% of itself, and typically moves a centre by 0.1 eV, or by 0.3 for an early metal's d and 0.7 for a metal's p."}, "notes": ["Our DFT code projects the states on free atoms' orbitals, made orthogonal by Löwdin's method, and our own script averages over energy, so counts and shares are approximate.", "A shell's centre is the mean energy of the middle 80% of its filled states, over all its element's atoms, and its marks are the means around their 10% and 90% points. Its count includes its share of the bonds, so a formally empty shell has one too.", "Energies are from the Fermi level, and states are counted down to −12 eV, or −17 for La 5d and Al 3p. A shell may have gaps between its marks, so its centre is a mean and needn't be a level. Weight in a distant band can pull a mark far out, and the centre too.", "Densities of states are of both spins, and are converged to about 5%, except beside narrow peaks and in dips. Those at the Fermi level are averaged over about 0.1 eV, so beside a steep edge they take in its tail.", "The rest of the states lies in shells that aren't named, such as most elements' outer s, or in no orbital, as between the atoms. Most metals' empty p shells aren't projected on, so their neighbours' counts and shares take in part of that weight.", "The d shell of La is wide enough to take in part of the neighbours' states, so its weight in the filled states and at the Fermi level can be too high.", "The f shell of La is empty in the free atom, so its count is mixed in from other states, and its weight in the filled states and at the Fermi level depends much on the projection."], "caution": "The crystal's structure or ground state is in some doubt; see the notes after the results.", "structure": {"cell": {"a": 4.568, "b": 15.619, "c": 3.897}, "sites": [["La", "4i", 0, 0.1243, 0], ["Mg", "2c", 0.5, 0, 0.5], ["Al", "4j", 0, 0.2951, 0.5]], "relaxed_in": "r²SCAN", "starting_structure": "a calculated one from the Alexandria database"}, "values": {"filled_shells": {"La 5d": {"electrons_per_atom": 2.5, "centre_eV": -1.29, "lower_mark_eV": -4.2, "upper_mark_eV": -0.1}, "La 4f": {"electrons_per_atom": 0.1, "centre_eV": -0.92, "lower_mark_eV": -3.1, "upper_mark_eV": -0.1}, "Al 3p": {"electrons_per_atom": 2.2, "centre_eV": -1.83, "lower_mark_eV": -5.0, "upper_mark_eV": -0.3}}, "states_at_the_fermi_level_per_eV_per_atom": 1.09, "mean_states_per_eV_per_atom_in_ranges_from_the_fermi_level": {"−1.5 to 0 eV": 0.86, "−0.3 to 0 eV": 1.23, "0 to 0.3 eV": 0.7, "0 to 1.5 eV": 0.68}, "shares_at_the_fermi_level_percent": {"La 5d": 60, "Al 3p": 21, "La 4f": 4, "the rest": 15}, "states_at_the_fermi_level_per_eV_per_atom_of_its_element": {"La 5d": 1.64, "La 4f": 0.1, "Al 3p": 0.58}}, "ground_state": {"method": "r²SCAN", "program": "our DFT code", "energy_above_hull_meV_per_atom": 64, "magnetic_order": "ferromagnetic", "kind_of_order_is_decided_in_this_method": false}, "notes_on_the_results": {"notes": ["Within 1.5 eV of the Fermi level the density of states, per eV and atom and averaged over about 0.1 eV, is highest (1.26) at −0.15 eV. It stays above half of that from −0.78 to +0.18 eV. Within 1.5 eV of the Fermi level it is lowest (0.29) at +0.40 eV.", "The remaining notes are on the crystal's structure and ground state.", "The magnetic order is undecided, since the lowest states are too close to rank with confidence. DFT often gives a metal weak moments that the real one lacks, so this one's may not be real."]}, "run_times": {"this_property": ["Our DFT code, r²SCAN single point with density of states, 3 runs (5 atoms, 3,825-point k-mesh for the density of states, spin-polarised): from 41 s (576 k-points) to 70 s (2,016 k-points) on 16 vCPUs (AMD EPYC), summing to 2.7 min."]}}